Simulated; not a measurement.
{"formula": "Ti6CoTe2", "space_group": "P-62m", "property": "relaxed structure and formation energy", "method": {"name": "r²SCAN", "program": "dft", "known_error": "On compounds other than oxides and halides in our tests, it missed measured formation enthalpies by 0.06 eV per atom and volumes by 1.6% on average. Its competing phases and elements may have used one too. Put on one zero, their energies agreed within 0.13 meV per atom in nine of ten, but about one magnetic run in fifty ended in another state."}, "notes": ["A learned potential took the relaxation's first steps, and DFT finished it. No distortion of lower symmetry was looked for, except any that an order of spins or orbitals brings, so the crystal may be unstable against one.", "The values with spin–orbit coupling rest on a further run, with no atom moved. All the others leave it out.", "The hull is built from a list of measured and predicted phases of these elements, in the same method. Most of those were relaxed by a learned potential and then loosely by DFT, which in a few left the potential's cell as it was.", "In our tests the cohesive energies of 22 transition metals missed by 0.4 eV per atom on average, and a compound carries its elements' errors in proportion.", "The states at the Fermi level are averaged over about 0.1 eV.", "A label such as Ti1 counts that element's sites, in the structure's order.", "Our list of phases has no other structure of this formula, so none was compared."], "values": {"formation_energy_eV_per_atom": -0.459, "energy_above_hull_meV_per_atom": 26, "cohesive_energy_eV_per_atom": 4.61, "band_gap_eV": 0.0, "states_at_fermi_level_per_eV_per_atom": 0.77, "unenhanced_sommerfeld_coefficient_mJ_per_K2_per_mol_of_atoms": 1.81, "density_g_per_cm3": 6.44, "volume_Å3_per_atom": 17.24, "magnetic_order": "none", "formation_energy_with_spin_orbit_eV_per_atom": -0.453, "band_gap_with_spin_orbit_eV": 0.0, "states_at_fermi_level_with_spin_orbit_per_eV_per_atom": 0.77, "dimensions_of_bonding": 3, "is_polar": false, "nearest_neighbours_Å": {"Ti–Co": 2.42, "Ti–Te": 2.8}, "neighbours": {"Ti1": "4 Te at 2.80 Å, 1 Co at 2.86 Å and 8 Ti (4 at 3.03, 2 at 3.16 and 2 at 3.45 Å)", "Ti2": "2 Co at 2.42 Å (91° apart), 2 Te at 2.82 Å and 10 Ti at 2.94 to 3.45 Å", "Co": "9 Ti (6 at 2.42 and 3 at 2.86 Å)", "Te": "9 Ti (6 at 2.80 and 3 at 2.82 Å)"}, "shortest_distances_of_other_pairs_Å": {"Co–Co": 3.45}, "lowest_mixture_of_other_formulas": [{"formula": "Ti5Te4", "space_group": "I4/m", "share_of_atoms": 0.5, "formation_energy_eV_per_atom": -0.788, "structure_is_from": "the Materials Project"}, {"formula": "Ti", "share_of_atoms": 0.278}, {"formula": "TiCo", "space_group": "Pm-3m", "share_of_atoms": 0.222, "formation_energy_eV_per_atom": -0.408, "structure_is_from": "the Materials Project"}], "energy_above_that_mixture_meV_per_atom": 26}, "structure": {"cell": {"a": 7.209, "c": 3.447}, "sites": [["Ti", "3f", 0.3972, 0, 0], ["Ti", "3g", 0.7646, 0, 0.5], ["Co", "1a", 0, 0, 0], ["Te", "2d", "1/3", "2/3", 0.5]], "relaxed_in": "r²SCAN", "before_relaxation": {"source": "a calculated one from the Open Quantum Materials Database", "space_group": "P-62m", "cell": {"a": 7.23, "c": 3.433}, "sites": [["Ti", "3f", 0.395, 0, 0], ["Ti", "3g", 0.7635, 0, 0.5], ["Co", "1a", 0, 0, 0], ["Te", "2d", "1/3", "2/3", 0.5]]}}, "notes_on_the_results": {"notes": ["Through its 4 Te, Ti1 shares edges with 8 Ti, and corners with 16 Ti (Ti–Te–Ti 65 to 142°). Through its 2 Te, Ti2 shares edges with 2 Ti, and corners with 12 Ti (Ti–Te–Ti 65 to 142°). That count leaves out Co.", "The formation energy is relative to ω-Ti (lower in r²SCAN than its usual form), ferromagnetic fcc Co (lower in r²SCAN than its usual form) and trigonal Te.", "The relaxed crystal is itself among the listed phases, one built by analogy with a form of Zr₆CoTe₂.", "No lower state came from starting with parallel or opposed spins. The first, coarse run had moments, which died in the relaxation."]}, "run_times": {"relaxation_and_ground_state": ["The learned potential PET-OMat, first guess at the structure, which DFT may not use (9 atoms): 10 s on 4 vCPUs (AMD EPYC).", "r²SCAN single point, 6 runs (9 atoms): from 20 s (432 k-points, light settings) to 42 s (432 k-points, spin-polarised, light settings) on 4 vCPUs (AMD EPYC), summing to 3.2 min.", "r²SCAN single point, 8 runs (spin-polarised, light settings): from 16 s (9 atoms, 432 k-points) to 74 s (18 atoms, 216 k-points) on 16 vCPUs (AMD EPYC), summing to 6.4 min.", "r²SCAN relaxation, 2 runs (9 atoms, 297 k-points, spin-polarised, 6 steps): 21 to 22 s each on 16 vCPUs (AMD EPYC).", "r²SCAN single point with band energies (9 atoms, 432 k-points, bands at 140 k-points): 14 s on 16 vCPUs (AMD EPYC).", "r²SCAN single point with density of states (9 atoms, 144 k-points, 1,152-point k-mesh for the density of states): 26 s on 4 vCPUs (AMD EPYC).", "r²SCAN+SOC single point with density of states (9 atoms, 144 k-points, 1,152-point k-mesh for the density of states): 36 s on 16 vCPUs (AMD EPYC).", "Together these used 2.4 vCPU-hours."]}}